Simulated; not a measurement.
{"formula": "ScMg2Hf", "space_group": "P4mm", "property": "electric field gradients and quadrupole couplings", "method": {"name": "r²SCAN", "program": "dft", "known_error": "In our tests on 74 crystals, 83 quadrupole couplings of various elements lay typically 10% from the measured ones, and within 25% four times in five, though small ones can be far off."}, "notes": ["The gradients are for atoms at rest. Vzz is the tensor's principal value of largest size. A coupling is the size of eQVzz/h, for the isotope's tabulated quadrupole moment Q (Stone, IAEA, INDC(NDS)-0833, 2021). A site's number counts its element's sites in the structure's order.", "Spin–orbit coupling is left out, which can move the gradients at and beside Hf. In our tests it moved some heavy elements' by next to nothing, and Bi's in Bi₂Se₃ by over half."], "caution": "Some of these results are doubtful; see the notes after them.", "structure": {"cell": {"a": 3.212, "c": 8.804}, "sites": [["Sc", "1a", 0, 0, 0], ["Mg", "1a", 0, 0, 0.4919], ["Mg", "1b", 0.5, 0.5, 0.7348], ["Hf", "1b", 0.5, 0.5, 0.2384]], "relaxed_in": "r²SCAN", "starting_structure": "a calculated one from the Alexandria database"}, "values": {"sites": {"Sc": {"Vzz_1e21_V_per_m2": 0.54, "asymmetry": 0.0, "Vzz_axis": "along c", "isotope": "45Sc", "quadrupole_coupling_size_MHz": 2.86, "highest_NQR_line_MHz": 0.613}, "Mg1": {"Vzz_1e21_V_per_m2": -0.11, "asymmetry": 0.0, "isotope": "25Mg", "quadrupole_coupling_size_MHz": 0.508, "highest_NQR_line_MHz": 0.153}, "Mg2": {"Vzz_1e21_V_per_m2": 0.02}, "Hf": {"Vzz_1e21_V_per_m2": 12.6, "asymmetry": 0.0, "isotope": "177Hf", "quadrupole_coupling_size_MHz": 1024, "highest_NQR_line_MHz": 219}}}, "ground_state": {"method": "r²SCAN", "program": "dft", "energy_above_hull_meV_per_atom": 0, "magnetic_order": "none"}, "notes_on_the_results": {"notes": ["At Mg1, Mg2 and Hf, a coarser mesh of k-points may change the gradient by up to a quarter, or by 0.04 × 10²¹ V/m² where it is small.", "At Mg2 the asymmetry comes out as 0.00, and 25Mg's coupling and highest NQR line as 0.093 and 0.028 MHz. Only Vzz is given as a value, and it shows only that the gradient is near zero, since in a metal so small a one may be mostly the k-mesh's noise."]}, "run_times": {"this_property": ["r²SCAN single point with electric field gradients (4 atoms, 11,250 k-points): 24 s on 16 vCPUs (AMD EPYC).", "r²SCAN single point with electric field gradients (4 atoms, 4,332 k-points): 38 s on 4 vCPUs (AMD EPYC).", "Together these used 8.9 vCPU-minutes."]}}